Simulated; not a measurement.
{"formula": "YGaS3", "space_group": "Ama2", "property": "doping limits", "method": {"name": "r²SCAN+rVV10 supercells of the charged native defects, at one k-point, corrected for their size, and set against HSE06's band edges", "program": "VASP 6.6.1, with our DFT code for the band edges and the permittivity, and pydefect 0.10.1 for the correction", "known_error": "Where two crystals' limits differed by 0.75 eV or more, the one with the lower value had reached the higher measured carrier density in 26 of 26 p-type pairs, mostly against three oxides, and 36 of 47 n-type ones, and in wide gaps the limits can be too hopeful by 0.7 eV or more."}, "notes": ["The limits are from vacancies of Y, Ga and S; interstitial Y, Ga and S; the antisites S on Y, S on Ga, Y on S, Ga on S and Ga on Y. Net charges are in brackets, with any spin. With its electrons paired, each is taken at its usual charges, or, if it has none, at growing charges of both signs, up to one that is too great for it, and beyond 4 only as far as its ions' full charges lead. Unpaired electrons are tried where one of those states has a level for them. A listed state needn't be the defect's stable one anywhere in the gap, and at a high charge may include carriers that the host traps beside it. The supercell has 50 atoms, and its images lie 10.0 Å apart. There, at one mean-value k-point, away from Γ, VASP relaxed 111 defect structures with PBEsol, and then, with r²SCAN+rVV10, each defect's best at each charge that it held. A relaxation stops, often at its first step in the second functional, once it is predicted to gain under 4 meV more in the first or 8 meV in the second, and that gain is counted. One that runs out of steps may have up to 50 meV left. The size correction (after Kumagai and Oba) uses a static permittivity of 5.8 to 11.4 by axis.", "A limit is the Fermi level at which the first of these native defects costs nothing, and says nothing of whether a dopant dissolves or is shallow.", "The remaining notes are on the crystal's structure and ground state.", "The gap in r²SCAN+rVV10 is typically 20 to 30% too narrow, by our tests."], "caution": "Some of these results are doubtful; see the notes after them.", "structure": {"cell": {"a": 3.861, "b": 20.722, "c": 6.328}, "sites": [["Y", "4b", 0.25, 0.1698, 0], ["Ga", "4b", 0.25, 0.3834, 0.0646], ["S", "4b", 0.25, 0.0713, 0.7063], ["S", "4b", 0.25, 0.2822, 0.2301], ["S", "4b", 0.25, 0.39, 0.7133]], "relaxed_in": "r²SCAN+rVV10", "starting_structure": "a calculated one from the Alexandria database"}, "values": {"host_band_gap_eV": 2.85, "p_type_limit_above_valence_band_eV": 0.63, "n_type_limit_below_conduction_band_eV": 0.16, "growth_for_these_limits": "the best for each doping"}, "ground_state": {"method": "r²SCAN+rVV10", "program": "our DFT code", "energy_above_hull_meV_per_atom": 63, "magnetic_order": "none"}, "notes_on_the_results": {"notes": ["Aligned by the mean electrostatic potential, HSE06's valence-band top lies 0.38 eV below r²SCAN+rVV10's, and its conduction-band bottom 0.24 eV above r²SCAN+rVV10's, whose gap is 2.22 eV with the supercell's settings. The chemical potentials are bounded by the crystal's competing phases, calculated in our DFT code with r²SCAN+rVV10 at 0 K. Any lower form of its own formula is ignored. These energies put the crystal 63 meV per atom above its competing phases of other formulas, so it is taken as level with them, which narrows the chemical potentials' range or fixes them. No growth is in equilibrium with so unstable a crystal. Its own atoms' chemical potentials are on average 0.06 eV higher than those that are used, and one element's may be many times that, which could shift a limit either way.", "p-type limit: 0.63 eV, counted from the valence-band top into the gap. With the Fermi level there, interstitial Y (3+) costs nothing. This is with chemical potentials, counted from the elements at 0 K, of −6.10 eV for Y, −2.04 eV for Ga and 0.00 eV for S, in equilibrium with elemental S, solid Ga₂S₃ from the Materials Project and solid Y₃GaS₆ from the Materials Project.", "In that growth, with the Fermi level at the valence-band top, the formation energies, in the order in which the donors would pin it, are −1.90 eV for interstitial Y (3+), −1.03 eV for interstitial Ga (3+), −0.17 eV for the S vacancy (2+), −0.14 eV for interstitial Ga (2+, spin 1/2), 0.32 eV for Y on S (5+), 1.13 eV for Y on S (4+, spin 1/2), 0.85 eV for Ga on S (3+), 0.95 eV for S on Ga (3+), 0.68 eV for S on Ga (2+, spin 1/2), 0.54 eV for interstitial Ga (+), 1.67 eV for Y on S (3+), 0.82 eV for S on Y (+), 1.11 eV for S on Ga (+), 2.52 eV for Ga on S (2+, spin 1/2), 2.96 eV for Y on S (2+, spin 1/2), 1.71 eV for the S vacancy (+, spin 1/2), 3.37 eV for Ga on S (+) and 4.29 eV for Y on S (+). Where a defect costs more at a greater charge, by these energies it never takes that charge with the Fermi level in the gap. For a lower form of Y on S (5+), a lower form of Y on S (4+, spin 1/2) and Ga on S (5+) there is only a rough estimate from PBEsol, by which each would pin the Fermi level later. Interstitial Y (3+) has 6 S at 2.65 to 3.02 Å.", "n-type limit: 0.16 eV, counted from the conduction-band bottom into the gap. With the Fermi level there, interstitial S (2−) costs nothing. This is with chemical potentials, counted from the elements at 0 K, of −4.63 eV for Y, −0.57 eV for Ga and −0.98 eV for S, in equilibrium with solid Ga₂S₃ from the Materials Project, solid Y₃GaS₆ from the Materials Project and solid GaS from the Materials Project.", "In that growth, with the Fermi level at the conduction-band bottom, the formation energies, in the order in which the acceptors would pin it, are −0.31 eV for interstitial S (2−), 0.05 eV for the Y vacancy (3−), 0.50 eV for the Ga vacancy (3−), 0.36 eV for Ga on Y (2−), 0.28 eV for Ga on Y (−, spin 1/2), 1.47 eV for S on Y (3−), 1.11 eV for the Y vacancy (2−, spin 1/2), 1.22 eV for the S vacancy (2−), 2.12 eV for Ga on S (3−), 1.55 eV for the Ga vacancy (2−, spin 1/2), 1.86 eV for Ga on S (2−, spin 1/2), 0.97 eV for interstitial S (−, spin 1/2), 1.95 eV for S on Y (2−, spin 1/2), 4.95 eV for Y on S (3−), 1.70 eV for the S vacancy (−, spin 1/2), 4.38 eV for Y on S (2−, spin 1/2), 2.20 eV for Ga on S (−), 2.24 eV for S on Y (−) and 4.63 eV for Y on S (−). Where a defect costs more at a greater charge, by these energies it never takes that charge with the Fermi level in the gap. Interstitial S (2−) has 1 Ga at 2.26 Å and 3 Y at 2.73 Å, and one S atom has moved 1.2 Å away from it.", "HSE06 often falls short in a gap this wide. DD-RSH-CAM, a hybrid whose exact exchange follows the crystal's screening in r²SCAN, puts the band edges 3.6 eV apart, by our DFT code and without spin–orbit coupling. With its edges in place of HSE06's, the same defects would give a p-type limit of 1.00 eV and an n-type limit of 0.50 eV. In our tests on four oxides and nitrides, published n-type limits lay within about 0.2 eV of DD-RSH-CAM's, and three p-type ones between the two hybrids'.", "S on Y (3+) and S on Y (2+) are left out, since each doesn't hold that charge here, and takes electrons from the valence band or from distant atoms. S on Y (5−) and S on Y (4−) are left out, since each doesn't hold that charge here, and gives electrons to the conduction band or to distant atoms. Whether a defect holds a charge was tested only in PBEsol or r²SCAN, so a state that is left out might be held with the Fermi level between r²SCAN's band edge and HSE06's. The n-type limit lies beyond r²SCAN's own band edge, so such a state could pin the Fermi level sooner. A hole or an electron in a wide orbital that is made of a band's own states is taken to move with that band's edge from r²SCAN to HSE06. The formation energies above include that change, which is 0.48 eV for Y on S (−)."]}, "run_times": {"this_property": ["Our DFT code, r²SCAN single point, 2 runs (10 atoms): 8 s (36 k-points) and 15 s (144 k-points) on 4 vCPUs (AMD EPYC).", "Our DFT code, r²SCAN single point with band energies, 2 runs (10 atoms, 36 k-points): 12 s (bands at 9 k-points) and 25 s (bands at 61 k-points) on 4 vCPUs (AMD EPYC).", "Our DFT code, HSE06 single point with band energies (10 atoms, 36 k-points, bands at 1 k-point): 29 s on 16 vCPUs (AMD EPYC).", "Our DFT code, r²SCAN single point with band energies (10 atoms, 72 k-points, bands at 4 k-points): 17 s on 4 vCPUs (Intel Xeon).", "Our DFT code, r²SCAN DFPT Γ-point phonons, permittivity and Born charges with their ground state (10 atoms, 60 k-points, further k-points of its own for the field's response): 22 s on 16 vCPUs (AMD EPYC).", "pydefect, finite-size charge corrections, 148 runs: 1 to 4 s each on 4 vCPUs, summing to 5.3 min.", "Our DFT code, r²SCAN DFPT permittivity and Born charges with their ground state (10 atoms, 60 k-points, further k-points of its own for the field's response): 20 s on 16 vCPUs (AMD EPYC).", "Our DFT code, RPA@r²SCAN dielectric matrix at one q-point with its ground state (10 atoms, 6 k-points, 1,056 empty bands, 150 eV screening cutoff): 61 s on 16 vCPUs (Intel Xeon).", "Our DFT code, DD-RSH-CAM single point (10 atoms, 36 k-points): 45 s on 16 vCPUs (Intel Xeon).", "Our DFT code, DD-RSH-CAM's screened stand-in single point with band energies (10 atoms, 36 k-points, bands at 1 k-point): 53 s on 16 vCPUs (Intel Xeon).", "Its runs, timed or not, include those on the perfect crystal, and any on an element, but not those behind its hull of competing phases."]}}